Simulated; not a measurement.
{"formula": "Pd12Pt3Zn", "space_group": "P4/mmm", "property": "electric field gradients and quadrupole couplings", "method": {"name": "r²SCAN", "program": "dft", "known_error": "In our tests on 74 crystals, none a known magnet or with a U, 83 quadrupole couplings lay typically 10% from the measured ones, but small ones can be far off, and in four salts with nearly degenerate d orbitals Fe's Mössbauer splittings were mostly 1.6 to 3 times too large."}, "notes": ["Spin–orbit coupling is left out, which can move the gradients at and beside Pt. In our tests it moved some heavy elements' by next to nothing, and Bi's in Bi₂Se₃ by over half.", "The gradients are those of the magnetic state, whose order, uneven filling of the orbitals or slight distortion can give a site a gradient or an asymmetry that the structure's symmetry forbids.", "The remaining notes are on the crystal's structure and ground state.", "The magnetic orders were compared without spin–orbit coupling, which is strong on Pt, and can change which is lowest."], "caution": "Some of these results are doubtful; see the notes after them.", "structure": {"cell": {"a": 3.9, "c": 15.653}, "sites": [["Pd", "1a", 0, 0, 0], ["Pd", "1b", 0, 0, 0.5], ["Pd", "2g", 0, 0, 0.2527], ["Pd", "4i", 0, 0.5, 0.1257], ["Pd", "4i", 0, 0.5, 0.3785], ["Pt", "1c", 0.5, 0.5, 0], ["Pt", "2h", 0.5, 0.5, 0.2506], ["Zn", "1d", 0.5, 0.5, 0.5]], "relaxed_in": "r²SCAN", "starting_structure": "a calculated one from the Alexandria database"}, "values": {"sites": null}, "ground_state": {"method": "r²SCAN", "program": "dft", "energy_above_hull_meV_per_atom": 13, "magnetic_order": "ferromagnetic", "kind_of_order_is_decided_in_this_method": false}, "notes_on_the_results": {"notes": ["The gradients are for atoms at rest. Vzz is the tensor's principal value of largest size, in 10²¹ V/m², and η its asymmetry. A site's number counts its element's sites in the structure's order. None is given as a value, since a gradient at Pt didn't settle.", "The gradient at Pt1 didn't settle, since its Vzz of about −0.06 changes by 0.11 on a coarser mesh of k-points.", "At Pt2, Vzz = −1.92 along c and η = 0. A coarser mesh of k-points changes it by 9%.", "By Löwdin's projections, Pt2's d orbitals hold 8.99 electrons, and dxy + dx²−y² − (dxz + dyz)/2 − dz² is −0.03, with z along the axis of Vzz. These counts move charge from anions to cations, so they compare only between sites with like neighbours, and to about 0.03 electron. A positive imbalance makes Vzz more positive, but uneven p orbitals, which aren't counted, often outweigh it.", "Vzz at other sites: Pd1 −2.13, Pd2 −1.17, Pd3 −1.86, Pd4 −1.58, Pd5 −0.47 (with η = 0.99, so of unsure sign), Zn −0.15.", "At another element's site that isn't called unsure, a coarser mesh of k-points may change the gradient by up to a quarter, or by 0.04 × 10²¹ V/m² where it is small.", "The remaining notes are on the crystal's structure and ground state.", "The magnetic order is undecided, since the lowest states are too close to rank with confidence. DFT often gives a metal weak moments that the real one lacks, so this one's may not be real.", "Spin–orbit coupling takes the ground state's largest spin moment from 0.37 to 0.14 μB."]}, "run_times": {"this_property": ["r²SCAN single point with electric field gradients, 2 runs (16 atoms, spin-polarised, 800 eV cutoff): 59 s (392 k-points) and 89 s (768 k-points) on 16 vCPUs (AMD EPYC).", "r²SCAN single point (16 atoms, 1,152 k-points, spin-polarised): 3.6 min on 16 vCPUs (Intel Xeon).", "Together these used 97 vCPU-minutes."]}}